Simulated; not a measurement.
{"formula": "SrPbU2O8", "space_group": "R-3m", "property": "electric field gradients and quadrupole couplings", "method": {"name": "r²SCAN", "program": "dft", "known_error": "In our tests on 74 crystals, 83 quadrupole couplings of various elements lay typically 10% from the measured ones, and within 25% four times in five, though small ones can be far off."}, "notes": ["The gradients are for atoms at rest. Vzz is the tensor's principal value of largest size. A coupling is the size of eQVzz/h, for the isotope's tabulated quadrupole moment Q (Stone, IAEA, INDC(NDS)-0833, 2021). A site's number counts its element's sites in the structure's order. The gradients are calculated with harder PAW data than usual, which can change the gradients at elements other than U by about a tenth.", "Spin–orbit coupling is left out, which can move the gradients at and beside Pb and U. In our tests it moved some heavy elements' by next to nothing, and Bi's in Bi₂Se₃ by over half.", "The remaining notes are on the crystal's structure and ground state.", "Where empty 5f levels set the gap, that in r²SCAN can be far narrower than a hybrid functional's, and we haven't tested it against measurement.", "With spin–orbit coupling a gap in r²SCAN is usually too narrow, so it needn't be nearer the real one than the gap without."], "structure": {"cell": {"a": 3.919, "c": 37.612}, "sites": [["Sr", "3a", 0, 0, 0], ["Pb", "3b", 0, 0, 0.5], ["U", "6c", 0, 0, 0.251], ["O", "6c", 0, 0, 0.0692], ["O", "6c", 0, 0, 0.1983], ["O", "6c", 0, 0, 0.3035], ["O", "6c", 0, 0, 0.4287]], "relaxed_in": "r²SCAN", "starting_structure": "a calculated one, made by putting other elements into a structure from the Materials Project or the Crystallography Open Database and relaxing it with the learned potential PET-OMat"}, "values": {"sites": {"Sr": {"Vzz_1e21_V_per_m2": -2.31, "asymmetry": 0.0, "isotope": "87Sr", "quadrupole_coupling_size_MHz": 17.0, "highest_NQR_line_MHz": 2.84}, "Pb": {"Vzz_1e21_V_per_m2": 0.167, "asymmetry": 0.0}, "U": {"Vzz_1e21_V_per_m2": 16.7, "asymmetry": 0.0, "Vzz_axis": "along c (towards a neighbouring O)"}, "O1": {"Vzz_1e21_V_per_m2": -2.44, "asymmetry": 0.0, "isotope": "17O", "quadrupole_coupling_size_MHz": 1.51, "highest_NQR_line_MHz": 0.453}, "O2": {"Vzz_1e21_V_per_m2": 2.06, "asymmetry": 0.0, "isotope": "17O", "quadrupole_coupling_size_MHz": 1.27, "highest_NQR_line_MHz": 0.382}, "O3": {"Vzz_1e21_V_per_m2": 2.27, "asymmetry": 0.0, "isotope": "17O", "quadrupole_coupling_size_MHz": 1.41, "highest_NQR_line_MHz": 0.422}, "O4": {"Vzz_1e21_V_per_m2": -1.4, "asymmetry": 0.0, "isotope": "17O", "quadrupole_coupling_size_MHz": 0.868, "highest_NQR_line_MHz": 0.26}}}, "ground_state": {"method": "r²SCAN", "program": "dft", "energy_above_hull_meV_per_atom": 9, "magnetic_order": "none"}, "run_times": {"this_property": ["r²SCAN single point with electric field gradients (12 atoms, 256 k-points, 800 eV cutoff): 52 s on 4 vCPUs (Intel Xeon)."]}}